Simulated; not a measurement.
{"material": "amorphous Y₀.₇Nb₀.₃O₁.₈ on 4H-SiC", "family": "amorphous insulators on GaN and silicon carbide", "design": {"channel": "4H-SiC", "host": "Y", "guest": "Nb", "share": 0.3, "nitrogen": 0}, "what": "one periodic stack of amorphous Y₀.₇Nb₀.₃O₁.₈ and 4H-SiC(0001), with two interfaces", "formula": "Nb10Y24C120H24O73Si120", "method": "Quenched from the melt with the learned potential PET-MAD, and partly relaxed in r²SCAN with the channel's inner planes held. The barriers use this stack's line-up, HSE06 edges for the channel, and dielectric-dependent PBE0 edges for the vibrating glass. The channel is two mirrored halves, whose backs are capped with hydrogen and face each other across a gap.", "check_against_measurements": {"summary": "Barriers for holes were compared with 18 photoemission values from three groups, mostly of simple oxides on GaN. A change of insulator within one group's values was 0.63 eV off, against 1.03 eV for predicting no change, but among the metal oxides alone it was hardly better than predicting no change. Barriers for electrons failed the same check (1.6 eV off, no better than no change), and oxynitrides, the interface's own dipole and the other properties are unchecked.", "properties": {"barrier for holes": {"bar": "missed, with an error in a change of 0.63 eV, where 0.5 was allowed and predicting no change gives 1.03", "least_change_taken_as_resolved": "0.65 eV"}}, "failed": {"barrier for electrons": "an error in a change of 1.63 eV, against a bar of 0.50 and 1.60 for predicting no change"}}, "known_limit": "Against 12 measured cases on GaN and SiC, ten of this method's conduction edges were within about 0.8 eV, as often high as low. MgO's was about 3 eV too low, and that of an oxide of Al and Ti 1.5 eV too high. So a change in the barrier for electrons between insulators was no better than predicting none.", "caveats": ["By our own rule, a cell is partly crystallised if its cations' strongest Bragg peak is over half a perfect crystal's. Glassy ones have 0.15 to 0.4 of it, and some lie between.", "The hybrid's gaps of these glasses can miss those of real films by about 2 eV either way. Silica's is 9.9 eV against a measured 8.9 (Afanas'ev and Stesmans, 2000), and MgO's barriers on GaN are 2.3 eV for holes and 0.1 for electrons, against a measured 1.2 and 2.8 (Supardan and colleagues, 2019)."], "quench_ps": 13.8, "partly_crystallised": false, "strongest_bragg_peak_of_the_cations": 0.499, "barriers_ev": {"electrons": -0.484, "holes": 2.757}, "r2scan_gap_at_one_k_point_ev": 1.86, "largest_force_left_ev_angstrom": 0.103, "structure_from_learned_potential": {"lattice_angstrom": [[9.228, 5.328, 0.0], [-9.228, 5.328, 0.0], [0.0, 0.0, 44.899]], "sites_fractional": [["Si", 0.0059, 0.5079, 0.611], ["Si", 0.1658, 0.8348, 0.61], ["Si", 0.9996, 0.9996, 0.612], ["Si", 0.1685, 0.335, 0.6117], ["Si", 0.3373, 0.6669, 0.6093], ["Si", 0.336, 0.1641, 0.612], ["Si", 0.5027, 0.4969, 0.6111], ["Si", 0.6672, 0.8348, 0.6094], ["Si", 0.4968, 0.9957, 0.6111], ["Si", 0.6684, 0.3307, 0.6093], ["Si", 0.8356, 0.6688, 0.6103], ["Si", 0.831, 0.1648, 0.6107], ["C", 0.1705, 0.6695, 0.5961], ["C", 0.3332, 0.9993, 0.5964], ["C", 0.1679, 0.1666, 0.5981], ["C", 0.3358, 0.4984, 0.5968], ["C", 0.5009, 0.8333, 0.5956], ["C", 0.501, 0.3314, 0.5966], ["C", 0.667, 0.6659, 0.5967], ["C", 0.8355, 0.0013, 0.5965], ["C", 0.6654, 0.163, 0.5962], ["C", 0.8359, 0.5013, 0.5967], ["C", 1.0, 0.8352, 0.5962], ["C", 0.0003, 0.3352, 0.5978], ["Si", 0.1672, 0.6672, 0.5542], ["Si", 0.3333, 0.0001, 0.5546], ["Si", 0.1668, 0.1664, 0.5552], ["Si", 0.3338, 0.4993, 0.5546], ["Si", 0.5, 0.8336, 0.554], ["Si", 0.4997, 0.3328, 0.5545], ["Si", 0.6665, 0.6662, 0.5545], ["Si", 0.8341, 0.0004, 0.5544], ["Si", 0.6662, 0.1656, 0.5544], ["Si", 0.834, 0.5003, 0.5545], ["Si", 0.9999, 0.8341, 0.5544], ["Si", 1.0, 0.3337, 0.555], ["C", 0.1667, 0.5, 0.5404], ["C", 0.3333, 0.8333, 0.5404], ["C", 0.1667, 1.0, 0.5404], ["C", 0.3333, 0.3333, 0.5404], ["C", 0.5, 0.6667, 0.5404], ["C", 0.5, 0.1667, 0.5404], ["C", 0.6667, 0.5, 0.5404], ["C", 0.8333, 0.8333, 0.5404], ["C", 0.6667, 1.0, 0.5404], ["C", 0.8333, 0.3333, 0.5404], ["C", 0.0, 0.6667, 0.5404], ["C", 0.0, 0.1667, 0.5404], ["Si", 0.1667, 0.5, 0.4982], ["Si", 0.3333, 0.8333, 0.4982], ["Si", 0.1667, 1.0, 0.4982], ["Si", 0.3333, 0.3333, 0.4982], ["Si", 0.5, 0.6667, 0.4982], ["Si", 0.5, 0.1667, 0.4982], ["Si", 0.6667, 0.5, 0.4982], ["Si", 0.8333, 0.8333, 0.4982], ["Si", 0.6667, 1.0, 0.4982], ["Si", 0.8333, 0.3333, 0.4982], ["Si", 0.0, 0.6667, 0.4982], ["Si", 0.0, 0.1667, 0.4982], ["C", 0.1667, 0.6667, 0.4842], ["C", 0.3333, 0.0, 0.4842], ["C", 0.1667, 0.1667, 0.4842], ["C", 0.3333, 0.5, 0.4842], ["C", 0.5, 0.8333, 0.4842], ["C", 0.5, 0.3333, 0.4842], ["C", 0.6667, 0.6667, 0.4842], ["C", 0.8333, 0.0, 0.4842], ["C", 0.6667, 0.1667, 0.4842], ["C", 0.8333, 0.5, 0.4842], ["C", 0.0, 0.8333, 0.4842], ["C", 0.0, 0.3333, 0.4842], ["Si", 0.1667, 0.6667, 0.4421], ["Si", 0.3333, 0.0, 0.4421], ["Si", 0.1667, 0.1667, 0.4421], ["Si", 0.3333, 0.5, 0.4421], ["Si", 0.5, 0.8333, 0.4421], ["Si", 0.5, 0.3333, 0.4421], ["Si", 0.6667, 0.6667, 0.4421], ["Si", 0.8333, 0.0, 0.4421], ["Si", 0.6667, 0.1667, 0.4421], ["Si", 0.8333, 0.5, 0.4421], ["Si", 0.0, 0.8333, 0.4421], ["Si", 0.0, 0.3333, 0.4421], ["C", 1.0, 0.5, 0.4282], ["C", 0.1667, 0.8333, 0.4282], ["C", 0.0, 0.0, 0.4282], ["C", 0.1667, 0.3333, 0.4282], ["C", 0.3333, 0.6667, 0.4282], ["C", 0.3333, 0.1667, 0.4282], ["C", 0.5, 0.5, 0.4282], ["C", 0.6667, 0.8333, 0.4282], ["C", 0.5, 1.0, 0.4282], ["C", 0.6667, 0.3333, 0.4282], ["C", 0.8333, 0.6667, 0.4282], ["C", 0.8333, 0.1667, 0.4282], ["Si", 1.0, 0.5, 0.386], ["Si", 0.1667, 0.8333, 0.386], ["Si", 0.0, 0.0, 0.386], ["Si", 0.1667, 0.3333, 0.386], ["Si", 0.3333, 0.6667, 0.386], ["Si", 0.3333, 0.1667, 0.386], ["Si", 0.5, 0.5, 0.386], ["Si", 0.6667, 0.8333, 0.386], ["Si", 0.5, 1.0, 0.386], ["Si", 0.6667, 0.3333, 0.386], ["Si", 0.8333, 0.6667, 0.386], ["Si", 0.8333, 0.1667, 0.386], ["C", 0.1667, 0.6667, 0.372], ["C", 0.3333, 0.0, 0.372], ["C", 0.1667, 0.1667, 0.372], ["C", 0.3333, 0.5, 0.372], ["C", 0.5, 0.8333, 0.372], ["C", 0.5, 0.3333, 0.372], ["C", 0.6667, 0.6667, 0.372], ["C", 0.8333, 0.0, 0.372], ["C", 0.6667, 0.1667, 0.372], ["C", 0.8333, 0.5, 0.372], ["C", 0.0, 0.8333, 0.372], ["C", 0.0, 0.3333, 0.372], ["H", 0.1667, 0.6667, 0.3482], ["H", 0.3333, 0.0, 0.3482], ["H", 0.1667, 0.1667, 0.3482], ["H", 0.3333, 0.5, 0.3482], ["H", 0.5, 0.8333, 0.3482], ["H", 0.5, 0.3333, 0.3482], ["H", 0.6667, 0.6667, 0.3482], ["H", 0.8333, 0.0, 0.3482], ["H", 0.6667, 0.1667, 0.3482], ["H", 0.8333, 0.5, 0.3482], ["H", 0.0, 0.8333, 0.3482], ["H", 0.0, 0.3333, 0.3482], ["Si", 0.9986, 0.5029, 0.0013], ["Si", 0.1713, 0.8433, 0.0001], ["Si", 0.9934, 0.0014, 0.998], ["Si", 0.167, 0.3379, 0.9994], ["Si", 0.3303, 0.6732, 0.0001], ["Si", 0.3298, 0.1689, 0.9989], ["Si", 0.4995, 0.5014, 0.0001], ["Si", 0.662, 0.8306, 0.9998], ["Si", 0.5045, 0.0012, 0.0], ["Si", 0.6652, 0.3352, 0.0002], ["Si", 0.8313, 0.6656, 0.9987], ["Si", 0.834, 0.171, 0.0015], ["C", 0.1642, 0.6717, 0.0144], ["C", 0.3379, 0.0063, 0.0138], ["C", 0.1631, 0.1679, 0.0131], ["C", 0.3337, 0.5041, 0.0133], ["C", 0.4989, 0.8341, 0.0147], ["C", 0.4975, 0.3344, 0.0136], ["C", 0.6665, 0.6662, 0.0136], ["C", 0.8292, 0.0002, 0.0139], ["C", 0.6671, 0.1703, 0.0144], ["C", 0.8312, 0.5014, 0.0143], ["C", 0.9979, 0.8353, 0.0123], ["C", 0.0016, 0.3371, 0.0144], ["Si", 0.1664, 0.6679, 0.0561], ["Si", 0.3343, 0.0012, 0.0558], ["Si", 0.1658, 0.1666, 0.0554], ["Si", 0.3335, 0.5006, 0.0557], ["Si", 0.4998, 0.8335, 0.0562], ["Si", 0.4993, 0.3333, 0.0558], ["Si", 0.6668, 0.6665, 0.0558], ["Si", 0.8327, 0.9998, 0.0558], ["Si", 0.6665, 0.1672, 0.0562], ["Si", 0.8329, 0.5005, 0.0562], ["Si", 0.9993, 0.8335, 0.0552], ["Si", 0.0006, 0.3339, 0.0563], ["C", 0.1667, 0.5, 0.07], ["C", 0.3333, 0.8333, 0.07], ["C", 0.1667, 1.0, 0.07], ["C", 0.3333, 0.3333, 0.07], ["C", 0.5, 0.6667, 0.07], ["C", 0.5, 0.1667, 0.07], ["C", 0.6667, 0.5, 0.07], ["C", 0.8333, 0.8333, 0.07], ["C", 0.6667, 1.0, 0.07], ["C", 0.8333, 0.3333, 0.07], ["C", 0.0, 0.6667, 0.07], ["C", 0.0, 0.1667, 0.07], ["Si", 0.1667, 0.5, 0.1122], ["Si", 0.3333, 0.8333, 0.1122], ["Si", 0.1667, 1.0, 0.1122], ["Si", 0.3333, 0.3333, 0.1122], ["Si", 0.5, 0.6667, 0.1122], ["Si", 0.5, 0.1667, 0.1122], ["Si", 0.6667, 0.5, 0.1122], ["Si", 0.8333, 0.8333, 0.1122], ["Si", 0.6667, 1.0, 0.1122], ["Si", 0.8333, 0.3333, 0.1122], ["Si", 0.0, 0.6667, 0.1122], ["Si", 0.0, 0.1667, 0.1122], ["C", 0.1667, 0.6667, 0.1262], ["C", 0.3333, 0.0, 0.1262], ["C", 0.1667, 0.1667, 0.1262], ["C", 0.3333, 0.5, 0.1262], ["C", 0.5, 0.8333, 0.1262], ["C", 0.5, 0.3333, 0.1262], ["C", 0.6667, 0.6667, 0.1262], ["C", 0.8333, 0.0, 0.1262], ["C", 0.6667, 0.1667, 0.1262], ["C", 0.8333, 0.5, 0.1262], ["C", 0.0, 0.8333, 0.1262], ["C", 0.0, 0.3333, 0.1262], ["Si", 0.1667, 0.6667, 0.1682], ["Si", 0.3333, 0.0, 0.1682], ["Si", 0.1667, 0.1667, 0.1682], ["Si", 0.3333, 0.5, 0.1682], ["Si", 0.5, 0.8333, 0.1682], ["Si", 0.5, 0.3333, 0.1682], ["Si", 0.6667, 0.6667, 0.1682], ["Si", 0.8333, 0.0, 0.1682], ["Si", 0.6667, 0.1667, 0.1682], ["Si", 0.8333, 0.5, 0.1682], ["Si", 0.0, 0.8333, 0.1682], ["Si", 0.0, 0.3333, 0.1682], ["C", 1.0, 0.5, 0.1821], ["C", 0.1667, 0.8333, 0.1821], ["C", 0.0, 0.0, 0.1821], ["C", 0.1667, 0.3333, 0.1821], ["C", 0.3333, 0.6667, 0.1821], ["C", 0.3333, 0.1667, 0.1821], ["C", 0.5, 0.5, 0.1821], ["C", 0.6667, 0.8333, 0.1821], ["C", 0.5, 1.0, 0.1821], ["C", 0.6667, 0.3333, 0.1821], ["C", 0.8333, 0.6667, 0.1821], ["C", 0.8333, 0.1667, 0.1821], ["Si", 1.0, 0.5, 0.2243], ["Si", 0.1667, 0.8333, 0.2243], ["Si", 0.0, 0.0, 0.2243], ["Si", 0.1667, 0.3333, 0.2243], ["Si", 0.3333, 0.6667, 0.2243], ["Si", 0.3333, 0.1667, 0.2243], ["Si", 0.5, 0.5, 0.2243], ["Si", 0.6667, 0.8333, 0.2243], ["Si", 0.5, 1.0, 0.2243], ["Si", 0.6667, 0.3333, 0.2243], ["Si", 0.8333, 0.6667, 0.2243], ["Si", 0.8333, 0.1667, 0.2243], ["C", 0.1667, 0.6667, 0.2384], ["C", 0.3333, 0.0, 0.2384], ["C", 0.1667, 0.1667, 0.2384], ["C", 0.3333, 0.5, 0.2384], ["C", 0.5, 0.8333, 0.2384], ["C", 0.5, 0.3333, 0.2384], ["C", 0.6667, 0.6667, 0.2384], ["C", 0.8333, 0.0, 0.2384], ["C", 0.6667, 0.1667, 0.2384], ["C", 0.8333, 0.5, 0.2384], ["C", 0.0, 0.8333, 0.2384], ["C", 0.0, 0.3333, 0.2384], ["H", 0.1667, 0.6667, 0.2622], ["H", 0.3333, 0.0, 0.2622], ["H", 0.1667, 0.1667, 0.2622], ["H", 0.3333, 0.5, 0.2622], ["H", 0.5, 0.8333, 0.2622], ["H", 0.5, 0.3333, 0.2622], ["H", 0.6667, 0.6667, 0.2622], ["H", 0.8333, 0.0, 0.2622], ["H", 0.6667, 0.1667, 0.2622], ["H", 0.8333, 0.5, 0.2622], ["H", 0.0, 0.8333, 0.2622], ["H", 0.0, 0.3333, 0.2622], ["O", 0.5078, 0.102, 0.8612], ["Y", 0.2182, 0.714, 0.6766], ["O", 0.4318, 0.2769, 0.7944], ["Y", 0.1356, 0.1689, 0.9311], ["O", 0.344, 0.1629, 0.6484], ["O", 0.5238, 0.3051, 0.9113], ["O", 0.8788, 0.6286, 0.7107], ["Y", 0.788, 0.7292, 0.7444], ["O", 0.4879, 0.9891, 0.6471], ["O", 0.8749, 0.219, 0.7641], ["O", 0.9733, 0.9362, 0.7276], ["O", 0.9823, 0.7297, 0.7671], ["O", 0.3463, 0.6683, 0.6458], ["O", 0.2211, 0.298, 0.839], ["Y", 0.512, 0.6659, 0.6753], ["O", 0.5762, 0.9005, 0.8119], ["O", 0.1871, 0.8574, 0.7053], ["O", 0.3942, 0.655, 0.8868], ["Y", 0.6782, 0.4047, 0.8072], ["O", 0.4495, 0.0226, 0.745], ["O", 0.1741, 0.3488, 0.9626], ["O", 0.2569, 0.0501, 0.8383], ["O", 0.8306, 0.3214, 0.871], ["Nb", 0.0667, 0.6904, 0.7991], ["O", 0.2779, 0.8486, 0.9033], ["O", 0.2121, 0.0491, 0.9024], ["Nb", 0.2212, 0.6531, 0.8776], ["O", 0.8212, 0.6454, 0.9613], ["O", 0.7005, 0.4575, 0.7607], ["Y", 0.8957, 0.341, 0.9286], ["O", 0.8405, 0.6708, 0.6467], ["O", 0.1694, 0.3413, 0.6483], ["O", 0.1229, 0.5213, 0.7157], ["O", 0.319, 0.6786, 0.9644], ["O", 0.7413, 0.7547, 0.7942], ["O", 0.402, 0.7444, 0.7086], ["O", 0.0182, 0.1896, 0.6983], ["Y", 0.8246, 0.6334, 0.8695], ["Nb", 0.7587, 0.0945, 0.794], ["O", 0.795, 0.3396, 0.6999], ["O", 0.6642, 0.3457, 0.9635], ["Y", 0.7234, 0.0001, 0.9361], ["O", 0.1247, 0.5351, 0.9128], ["Nb", 0.5211, 0.906, 0.7356], ["O", 0.5217, 0.0016, 0.9638], ["O", 0.2304, 0.7929, 0.8445], ["O", 0.6807, 0.9314, 0.7605], ["Y", 0.0129, 0.2726, 0.8624], ["Y", 0.9001, 0.4727, 0.7392], ["O", 0.6496, 0.1826, 0.8043], ["Y", 0.461, 0.3685, 0.7444], ["Y", 0.979, 0.3439, 0.6752], ["O", 0.9894, 0.9914, 0.6491], ["Y", 0.7124, 0.4944, 0.6778], ["O", 0.8867, 0.1318, 0.8241], ["O", 0.6392, 0.0107, 0.7034], ["O", 0.6239, 0.5917, 0.9031], ["O", 0.1067, 0.0787, 0.7852], ["Y", 0.9962, 0.8296, 0.6809], ["O", 0.2622, 0.3599, 0.9008], ["O", 0.7176, 0.7568, 0.6987], ["Nb", 0.1587, 0.909, 0.8729], ["O", 0.9798, 0.006, 0.9619], ["Y", 0.4223, 0.9772, 0.8195], ["O", 0.0251, 0.5291, 0.6478], ["O", 0.0667, 0.5411, 0.7804], ["O", 0.6656, 0.8399, 0.6456], ["O", 0.3664, 0.4785, 0.7083], ["O", 0.5072, 0.501, 0.9623], ["O", 0.6719, 0.3251, 0.6456], ["O", 0.9911, 0.5018, 0.9649], ["Nb", 0.5565, 0.7179, 0.7936], ["O", 0.321, 0.1676, 0.9623], ["O", 0.6535, 0.8203, 0.9638], ["O", 0.1333, 0.5029, 0.8515], ["O", 0.1882, 0.8646, 0.9638], ["O", 0.8364, 0.1805, 0.965], ["Y", 0.0461, 0.1654, 0.7444], ["O", 0.8128, 0.4958, 0.9125], ["Y", 0.4295, 0.4682, 0.8681], ["Y", 0.0604, 0.6883, 0.9354], ["O", 0.2553, 0.1758, 0.7296], ["O", 0.4785, 0.5863, 0.8237], ["O", 0.237, 0.876, 0.7895], ["O", 0.8258, 0.1595, 0.6477], ["O", 0.8933, 0.597, 0.8241], ["Y", 0.1865, 0.9519, 0.7463], ["O", 0.9755, 0.8752, 0.8643], ["O", 0.3882, 0.7277, 0.7653], ["O", 0.1536, 0.8306, 0.6463], ["O", 0.0376, 0.6973, 0.8851], ["O", 0.5094, 0.4933, 0.6483], ["Y", 0.2786, 0.2661, 0.6809], ["O", 0.5133, 0.3237, 0.7001], ["O", 0.6203, 0.4179, 0.8549], ["O", 0.2326, 0.3903, 0.7613], ["Nb", 0.6376, 0.2601, 0.8815], ["Y", 0.8159, 0.9892, 0.6797], ["Y", 0.5651, 0.156, 0.6798], ["O", 0.94, 0.1693, 0.908], ["Nb", 0.2472, 0.1824, 0.8125], ["O", 0.5285, 0.6029, 0.7559], ["Y", 0.3968, 0.0517, 0.9328], ["Nb", 0.6523, 0.487, 0.9352], ["O", 0.6531, 0.1499, 0.9144], ["Y", 0.339, 0.5402, 0.9341], ["Nb", 0.2941, 0.5546, 0.7388]]}, "structure_after_r2scan": {"lattice_angstrom": [[9.228, 5.328, 0.0], [-9.228, 5.328, 0.0], [0.0, 0.0, 44.899]], "sites_fractional": [["Si", 0.0056, 0.5064, 0.6109], ["Si", 0.1664, 0.8337, 0.6097], ["Si", 0.0003, 0.9988, 0.6116], ["Si", 0.1692, 0.334, 0.6114], ["Si", 0.3379, 0.6662, 0.6092], ["Si", 0.3362, 0.1636, 0.6116], ["Si", 0.5028, 0.4964, 0.6109], ["Si", 0.6671, 0.8339, 0.6093], ["Si", 0.4973, 0.9955, 0.6109], ["Si", 0.6684, 0.3302, 0.6092], ["Si", 0.8358, 0.6684, 0.6101], ["Si", 0.8313, 0.164, 0.6106], ["C", 0.1707, 0.6684, 0.5962], ["C", 0.3333, 0.9986, 0.5963], ["C", 0.1682, 0.166, 0.598], ["C", 0.336, 0.498, 0.5967], ["C", 0.5013, 0.833, 0.5956], ["C", 0.5014, 0.3311, 0.5965], ["C", 0.6672, 0.6656, 0.5967], ["C", 0.8355, 0.0005, 0.5966], ["C", 0.6659, 0.1629, 0.5963], ["C", 0.8359, 0.5007, 0.5968], ["C", 0.0006, 0.8343, 0.5962], ["C", 0.0006, 0.3342, 0.5979], ["Si", 0.1674, 0.667, 0.5542], ["Si", 0.3333, 0.9999, 0.5545], ["Si", 0.1669, 0.1663, 0.5551], ["Si", 0.3339, 0.4993, 0.5545], ["Si", 0.5, 0.8335, 0.5541], ["Si", 0.4998, 0.3328, 0.5545], ["Si", 0.6664, 0.6661, 0.5545], ["Si", 0.8339, 0.0002, 0.5544], ["Si", 0.6662, 0.1655, 0.5544], ["Si", 0.834, 0.5002, 0.5545], ["Si", 0.0, 0.8339, 0.5543], ["Si", 0.9999, 0.3335, 0.5549], ["C", 0.1667, 0.5, 0.5404], ["C", 0.3333, 0.8333, 0.5404], ["C", 0.1667, 1.0, 0.5404], ["C", 0.3333, 0.3333, 0.5404], ["C", 0.5, 0.6667, 0.5404], ["C", 0.5, 0.1667, 0.5404], ["C", 0.6667, 0.5, 0.5404], ["C", 0.8333, 0.8333, 0.5404], ["C", 0.6667, 1.0, 0.5404], ["C", 0.8333, 0.3333, 0.5404], ["C", 0.0, 0.6667, 0.5404], ["C", 0.0, 0.1667, 0.5404], ["Si", 0.1667, 0.5, 0.4982], ["Si", 0.3333, 0.8333, 0.4982], ["Si", 0.1667, 1.0, 0.4982], ["Si", 0.3333, 0.3333, 0.4982], ["Si", 0.5, 0.6667, 0.4982], ["Si", 0.5, 0.1667, 0.4982], ["Si", 0.6667, 0.5, 0.4982], ["Si", 0.8333, 0.8333, 0.4982], ["Si", 0.6667, 1.0, 0.4982], ["Si", 0.8333, 0.3333, 0.4982], ["Si", 0.0, 0.6667, 0.4982], ["Si", 0.0, 0.1667, 0.4982], ["C", 0.1667, 0.6667, 0.4842], ["C", 0.3333, 0.0, 0.4842], ["C", 0.1667, 0.1667, 0.4842], ["C", 0.3333, 0.5, 0.4842], ["C", 0.5, 0.8333, 0.4842], ["C", 0.5, 0.3333, 0.4842], ["C", 0.6667, 0.6667, 0.4842], ["C", 0.8333, 0.0, 0.4842], ["C", 0.6667, 0.1667, 0.4842], ["C", 0.8333, 0.5, 0.4842], ["C", 0.0, 0.8333, 0.4842], ["C", 0.0, 0.3333, 0.4842], ["Si", 0.1667, 0.6667, 0.4421], ["Si", 0.3333, 0.0, 0.4421], ["Si", 0.1667, 0.1667, 0.4421], ["Si", 0.3333, 0.5, 0.4421], ["Si", 0.5, 0.8333, 0.4421], ["Si", 0.5, 0.3333, 0.4421], ["Si", 0.6667, 0.6667, 0.4421], ["Si", 0.8333, 0.0, 0.4421], ["Si", 0.6667, 0.1667, 0.4421], ["Si", 0.8333, 0.5, 0.4421], ["Si", 0.0, 0.8333, 0.4421], ["Si", 0.0, 0.3333, 0.4421], ["C", 1.0, 0.5, 0.4282], ["C", 0.1667, 0.8333, 0.4282], ["C", 0.0, 0.0, 0.4282], ["C", 0.1667, 0.3333, 0.4282], ["C", 0.3333, 0.6667, 0.4282], ["C", 0.3333, 0.1667, 0.4282], ["C", 0.5, 0.5, 0.4282], ["C", 0.6667, 0.8333, 0.4282], ["C", 0.5, 1.0, 0.4282], ["C", 0.6667, 0.3333, 0.4282], ["C", 0.8333, 0.6667, 0.4282], ["C", 0.8333, 0.1667, 0.4282], ["Si", 1.0, 0.5, 0.386], ["Si", 0.1667, 0.8333, 0.386], ["Si", 0.0, 0.0, 0.386], ["Si", 0.1667, 0.3333, 0.386], ["Si", 0.3333, 0.6667, 0.386], ["Si", 0.3333, 0.1667, 0.386], ["Si", 0.5, 0.5, 0.386], ["Si", 0.6667, 0.8333, 0.386], ["Si", 0.5, 1.0, 0.386], ["Si", 0.6667, 0.3333, 0.386], ["Si", 0.8333, 0.6667, 0.386], ["Si", 0.8333, 0.1667, 0.386], ["C", 0.1667, 0.6667, 0.372], ["C", 0.3333, 0.0, 0.372], ["C", 0.1667, 0.1667, 0.372], ["C", 0.3333, 0.5, 0.372], ["C", 0.5, 0.8333, 0.372], ["C", 0.5, 0.3333, 0.372], ["C", 0.6667, 0.6667, 0.372], ["C", 0.8333, 0.0, 0.372], ["C", 0.6667, 0.1667, 0.372], ["C", 0.8333, 0.5, 0.372], ["C", 0.0, 0.8333, 0.372], ["C", 0.0, 0.3333, 0.372], ["H", 0.1667, 0.6667, 0.3482], ["H", 0.3333, 0.0, 0.3482], ["H", 0.1667, 0.1667, 0.3482], ["H", 0.3333, 0.5, 0.3482], ["H", 0.5, 0.8333, 0.3482], ["H", 0.5, 0.3333, 0.3482], ["H", 0.6667, 0.6667, 0.3482], ["H", 0.8333, 0.0, 0.3482], ["H", 0.6667, 0.1667, 0.3482], ["H", 0.8333, 0.5, 0.3482], ["H", 0.0, 0.8333, 0.3482], ["H", 0.0, 0.3333, 0.3482], ["Si", 0.9971, 0.4995, 0.0011], ["Si", 0.1699, 0.8432, 0.0002], ["Si", 0.9907, 0.9989, 0.9978], ["Si", 0.1665, 0.3353, 0.9989], ["Si", 0.3281, 0.6701, 0.9995], ["Si", 0.3309, 0.1663, 0.9992], ["Si", 0.5008, 0.4985, 0.0], ["Si", 0.6592, 0.8266, 0.9997], ["Si", 0.5033, 0.9985, 0.0005], ["Si", 0.6639, 0.3311, 0.0008], ["Si", 0.8299, 0.6626, 0.9993], ["Si", 0.833, 0.169, 0.0016], ["C", 0.1631, 0.6699, 0.0139], ["C", 0.337, 0.0041, 0.0142], ["C", 0.1624, 0.1653, 0.0125], ["C", 0.3338, 0.5024, 0.0125], ["C", 0.4964, 0.8301, 0.0144], ["C", 0.4972, 0.332, 0.0139], ["C", 0.6658, 0.6644, 0.0138], ["C", 0.8272, 0.9976, 0.0136], ["C", 0.6665, 0.1675, 0.0146], ["C", 0.8306, 0.4985, 0.0143], ["C", 0.9963, 0.8339, 0.0121], ["C", 0.0016, 0.3349, 0.0142], ["Si", 0.1662, 0.6676, 0.056], ["Si", 0.3343, 0.0009, 0.056], ["Si", 0.1654, 0.1661, 0.0553], ["Si", 0.3337, 0.5006, 0.0555], ["Si", 0.4991, 0.8325, 0.0561], ["Si", 0.4993, 0.3328, 0.056], ["Si", 0.6666, 0.6661, 0.0559], ["Si", 0.8321, 0.9992, 0.0558], ["Si", 0.6664, 0.1668, 0.0563], ["Si", 0.8327, 0.4999, 0.0562], ["Si", 0.9989, 0.8333, 0.0553], ["Si", 0.0006, 0.3335, 0.0562], ["C", 0.1667, 0.5, 0.07], ["C", 0.3333, 0.8333, 0.07], ["C", 0.1667, 1.0, 0.07], ["C", 0.3333, 0.3333, 0.07], ["C", 0.5, 0.6667, 0.07], ["C", 0.5, 0.1667, 0.07], ["C", 0.6667, 0.5, 0.07], ["C", 0.8333, 0.8333, 0.07], ["C", 0.6667, 1.0, 0.07], ["C", 0.8333, 0.3333, 0.07], ["C", 0.0, 0.6667, 0.07], ["C", 0.0, 0.1667, 0.07], ["Si", 0.1667, 0.5, 0.1122], ["Si", 0.3333, 0.8333, 0.1122], ["Si", 0.1667, 1.0, 0.1122], ["Si", 0.3333, 0.3333, 0.1122], ["Si", 0.5, 0.6667, 0.1122], ["Si", 0.5, 0.1667, 0.1122], ["Si", 0.6667, 0.5, 0.1122], ["Si", 0.8333, 0.8333, 0.1122], ["Si", 0.6667, 1.0, 0.1122], ["Si", 0.8333, 0.3333, 0.1122], ["Si", 0.0, 0.6667, 0.1122], ["Si", 0.0, 0.1667, 0.1122], ["C", 0.1667, 0.6667, 0.1262], ["C", 0.3333, 0.0, 0.1262], ["C", 0.1667, 0.1667, 0.1262], ["C", 0.3333, 0.5, 0.1262], ["C", 0.5, 0.8333, 0.1262], ["C", 0.5, 0.3333, 0.1262], ["C", 0.6667, 0.6667, 0.1262], ["C", 0.8333, 0.0, 0.1262], ["C", 0.6667, 0.1667, 0.1262], ["C", 0.8333, 0.5, 0.1262], ["C", 0.0, 0.8333, 0.1262], ["C", 0.0, 0.3333, 0.1262], ["Si", 0.1667, 0.6667, 0.1682], ["Si", 0.3333, 0.0, 0.1682], ["Si", 0.1667, 0.1667, 0.1682], ["Si", 0.3333, 0.5, 0.1682], ["Si", 0.5, 0.8333, 0.1682], ["Si", 0.5, 0.3333, 0.1682], ["Si", 0.6667, 0.6667, 0.1682], ["Si", 0.8333, 0.0, 0.1682], ["Si", 0.6667, 0.1667, 0.1682], ["Si", 0.8333, 0.5, 0.1682], ["Si", 0.0, 0.8333, 0.1682], ["Si", 0.0, 0.3333, 0.1682], ["C", 1.0, 0.5, 0.1821], ["C", 0.1667, 0.8333, 0.1821], ["C", 0.0, 0.0, 0.1821], ["C", 0.1667, 0.3333, 0.1821], ["C", 0.3333, 0.6667, 0.1821], ["C", 0.3333, 0.1667, 0.1821], ["C", 0.5, 0.5, 0.1821], ["C", 0.6667, 0.8333, 0.1821], ["C", 0.5, 1.0, 0.1821], ["C", 0.6667, 0.3333, 0.1821], ["C", 0.8333, 0.6667, 0.1821], ["C", 0.8333, 0.1667, 0.1821], ["Si", 1.0, 0.5, 0.2243], ["Si", 0.1667, 0.8333, 0.2243], ["Si", 0.0, 0.0, 0.2243], ["Si", 0.1667, 0.3333, 0.2243], ["Si", 0.3333, 0.6667, 0.2243], ["Si", 0.3333, 0.1667, 0.2243], ["Si", 0.5, 0.5, 0.2243], ["Si", 0.6667, 0.8333, 0.2243], ["Si", 0.5, 1.0, 0.2243], ["Si", 0.6667, 0.3333, 0.2243], ["Si", 0.8333, 0.6667, 0.2243], ["Si", 0.8333, 0.1667, 0.2243], ["C", 0.1667, 0.6667, 0.2384], ["C", 0.3333, 0.0, 0.2384], ["C", 0.1667, 0.1667, 0.2384], ["C", 0.3333, 0.5, 0.2384], ["C", 0.5, 0.8333, 0.2384], ["C", 0.5, 0.3333, 0.2384], ["C", 0.6667, 0.6667, 0.2384], ["C", 0.8333, 0.0, 0.2384], ["C", 0.6667, 0.1667, 0.2384], ["C", 0.8333, 0.5, 0.2384], ["C", 0.0, 0.8333, 0.2384], ["C", 0.0, 0.3333, 0.2384], ["H", 0.1667, 0.6667, 0.2622], ["H", 0.3333, 0.0, 0.2622], ["H", 0.1667, 0.1667, 0.2622], ["H", 0.3333, 0.5, 0.2622], ["H", 0.5, 0.8333, 0.2622], ["H", 0.5, 0.3333, 0.2622], ["H", 0.6667, 0.6667, 0.2622], ["H", 0.8333, 0.0, 0.2622], ["H", 0.6667, 0.1667, 0.2622], ["H", 0.8333, 0.5, 0.2622], ["H", 0.0, 0.8333, 0.2622], ["H", 0.0, 0.3333, 0.2622], ["O", 0.5238, 0.0931, 0.8611], ["Y", 0.2197, 0.7107, 0.6763], ["O", 0.4383, 0.2639, 0.7946], ["Y", 0.1511, 0.163, 0.9321], ["O", 0.3438, 0.1617, 0.648], ["O", 0.5357, 0.2931, 0.91], ["O", 0.8912, 0.6293, 0.7095], ["Y", 0.7963, 0.724, 0.7441], ["O", 0.4899, 0.9892, 0.647], ["O", 0.889, 0.2129, 0.7655], ["O", 0.9818, 0.9319, 0.7279], ["O", 0.9914, 0.7163, 0.7661], ["O", 0.3484, 0.6664, 0.6458], ["O", 0.2326, 0.2823, 0.8405], ["Y", 0.5141, 0.6638, 0.6754], ["O", 0.5869, 0.8915, 0.812], ["O", 0.1953, 0.8591, 0.7047], ["O", 0.4098, 0.6422, 0.8858], ["Y", 0.6863, 0.3947, 0.8066], ["O", 0.4532, 0.0171, 0.7455], ["O", 0.1747, 0.3448, 0.9619], ["O", 0.2663, 0.0341, 0.8393], ["O", 0.8502, 0.3206, 0.8709], ["Nb", 0.0832, 0.6818, 0.7975], ["O", 0.3061, 0.8458, 0.903], ["O", 0.2186, 0.033, 0.9037], ["Nb", 0.2368, 0.6371, 0.8755], ["O", 0.8123, 0.6367, 0.962], ["O", 0.7084, 0.4557, 0.7603], ["Y", 0.9155, 0.3367, 0.9287], ["O", 0.8412, 0.672, 0.6466], ["O", 0.171, 0.339, 0.6481], ["O", 0.1274, 0.518, 0.7147], ["O", 0.3092, 0.6704, 0.963], ["O", 0.7567, 0.7585, 0.793], ["O", 0.4041, 0.7414, 0.7091], ["O", 0.0203, 0.1848, 0.6986], ["Y", 0.8469, 0.6105, 0.8708], ["Nb", 0.7691, 0.0857, 0.7945], ["O", 0.7997, 0.3382, 0.6998], ["O", 0.659, 0.3338, 0.9639], ["Y", 0.7557, 0.9954, 0.9367], ["O", 0.1449, 0.5144, 0.911], ["Nb", 0.5275, 0.9031, 0.7359], ["O", 0.5199, 0.997, 0.9646], ["O", 0.2479, 0.7801, 0.844], ["O", 0.6893, 0.9297, 0.7599], ["Y", 0.0224, 0.2613, 0.8623], ["Y", 0.9086, 0.474, 0.7382], ["O", 0.6602, 0.1751, 0.8039], ["Y", 0.4645, 0.3651, 0.7445], ["Y", 0.9846, 0.3414, 0.6749], ["O", 0.9916, 0.9912, 0.6488], ["Y", 0.719, 0.4947, 0.6774], ["O", 0.8943, 0.1187, 0.8249], ["O", 0.641, 0.0074, 0.7031], ["O", 0.642, 0.5824, 0.9029], ["O", 0.1183, 0.0729, 0.7854], ["Y", 0.0032, 0.832, 0.6802], ["O", 0.2907, 0.3523, 0.9031], ["O", 0.7222, 0.7527, 0.6988], ["Nb", 0.1763, 0.8941, 0.8745], ["O", 0.9723, 0.004, 0.9613], ["Y", 0.4355, 0.9696, 0.8196], ["O", 0.0237, 0.5258, 0.6478], ["O", 0.0976, 0.5444, 0.7763], ["O", 0.6658, 0.8373, 0.6457], ["O", 0.3671, 0.4769, 0.7087], ["O", 0.5112, 0.4934, 0.9623], ["O", 0.6729, 0.3244, 0.6456], ["O", 0.9937, 0.4978, 0.9646], ["Nb", 0.5684, 0.7096, 0.7939], ["O", 0.328, 0.1656, 0.9626], ["O", 0.6477, 0.8116, 0.9635], ["O", 0.1518, 0.4906, 0.8489], ["O", 0.1877, 0.8684, 0.9641], ["O", 0.839, 0.1782, 0.9651], ["Y", 0.0548, 0.1602, 0.7443], ["O", 0.8201, 0.4777, 0.9129], ["Y", 0.4507, 0.4567, 0.8691], ["Y", 0.1267, 0.6887, 0.9372], ["O", 0.2619, 0.1718, 0.7289], ["O", 0.4981, 0.5749, 0.8237], ["O", 0.2455, 0.8718, 0.7897], ["O", 0.8272, 0.1584, 0.6478], ["O", 0.9124, 0.5821, 0.8228], ["Y", 0.1949, 0.9494, 0.7461], ["O", 0.9892, 0.8492, 0.8663], ["O", 0.3997, 0.7243, 0.7658], ["O", 0.1554, 0.8276, 0.6461], ["O", 0.0645, 0.6809, 0.8869], ["O", 0.5088, 0.4919, 0.6482], ["Y", 0.2844, 0.2674, 0.6804], ["O", 0.5189, 0.3259, 0.6999], ["O", 0.6386, 0.4083, 0.8544], ["O", 0.2425, 0.387, 0.7611], ["Nb", 0.6537, 0.2502, 0.8822], ["Y", 0.8173, 0.9866, 0.6791], ["Y", 0.5691, 0.1549, 0.6796], ["O", 0.9586, 0.1627, 0.9075], ["Nb", 0.2567, 0.1674, 0.8137], ["O", 0.5389, 0.5987, 0.7562], ["Y", 0.4187, 0.0616, 0.933], ["Nb", 0.6688, 0.4845, 0.9365], ["O", 0.6745, 0.1414, 0.9141], ["Y", 0.3558, 0.5342, 0.9343], ["Nb", 0.2939, 0.5518, 0.7397]]}, "definitions": "The barrier for holes is the channel's valence edge less the insulator's, and that for electrons is the insulator's conduction edge less the channel's. By our own rule, the glass's valence edge passes over one filled level for every 20 anions, which in oxides usually puts it 0.2 to 0.7 eV under the highest, and with nitrogen can put it further. Its conduction edge passes over up to as many empty levels that are spread over fewer than ten atoms.", "run_times": ["r²SCAN and HSE06 on the channel's crystal (8 atoms): 8 s on 16 vCPUs (Intel Xeon).", "melt, quench and vibrations of the glass with PET-MAD, 6 runs (101 atoms): 1,978 to 2,831 s each on 4 vCPUs (AMD EPYC).", "r²SCAN relaxation of the glass in the DFT code, 6 runs (101 atoms): 98 to 548 s each on 16 vCPUs (AMD EPYC, Intel Xeon).", "levels of the glass in the DFT code, once with HSE06 and twice with dielectric-dependent PBE0, 6 runs (101 atoms): 215 to 420 s each on 16 vCPUs (AMD EPYC, Intel Xeon).", "melt and quench of the insulator on the channel with PET-MAD, 10 runs (275 atoms): 1,303 to 2,645 s each on 16 vCPUs (AMD EPYC).", "r²SCAN relaxation of the stack in the DFT code, 10 runs (371 atoms): 199 to 334 s each on 16 vCPUs (AMD EPYC, Intel Xeon)."]}